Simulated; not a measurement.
{"formula": "Sc4ZrGa5", "space_group": "P4/mmm", "property": "optical response and colour of a metal", "method": {"name": "r²SCAN", "program": "dft", "known_error": "In our tests on 21 metals, its reflectance near 633 nm missed the measured one by 4 percentage points in the median, but by 19 to 28 in copper, TiN and AuAl₂, and in an earlier test by 38 in VN."}, "notes": ["The spectrum is that of independent particles, without local fields or spin–orbit coupling. The free electrons' damping isn't calculated, but taken as 0.1 eV. The transitions between bands are smeared by 0.1 eV, and their lifetimes, which would smooth peaks and dips, are left out.", "A reflectance is a flat surface's at normal incidence, and the colour is that of its mirror reflection in daylight. They and ε are means over polarisations. The film is free-standing and has that mean ε, and the sunlight is AM1.5G. The sphere is far smaller than the wavelength, and a value for a range is a mean over photon energy. The dip is the lowest clear local minimum from 390 to 750 nm, and its place is only rough.", "These are the figures of the magnetic order that is given, and can change much with that order. The plasma energy and colour can be far off if the moments are false.", "The lowest plasmon is taken as the first energy at which ε₁ rises through zero with an ε₂ under 2, or under 5 if that zero is sharp. The strongest peak of energy loss can lie far higher. Over 8 eV ε₁ often grazes zero, so the plasmon can be many eV wide, and another zero could have counted. Its energy hasn't been tested against measurement."], "caution": "The crystal's structure or ground state is in some doubt; see the notes after the results.", "values": {"unscreened_plasma_energy_of_free_electrons_eV": 4.17, "least_unscreened_plasma_energy_over_polarisations_eV": 3.17, "polarisation_of_plasmon_and_onset": "across c", "lowest_plasmon_eV": 14.65, "interband_onset_eV": null, "reflectance_percent": {"450 nm": 51, "550 nm": 50, "633 nm": 49, "650 nm": 48}, "permittivity_at_633_nm": {"ε1": 5.0, "ε2": 18}, "dip_in_reflectance": {"wavelength_nm": 700, "reflectance_percent": 47}, "interband_ε2": {"0.5 eV": 38, "0.75 eV": 31, "1 eV": 33, "1.25 eV": 23, "1.5 eV": 17, "2 eV": 18, "3 eV": 17, "5 eV": 12}, "colour_CIELAB": {"L*": 76, "a*": 0, "b*": -1, "C*": 1}, "sunlight_absorbed_by_an_opaque_piece_percent": 45, "daylight_through_a_10_nm_film_percent": 24, "width_of_hyperbolic_range_eV": 0.0, "absorption_of_a_small_sphere_in_water_um2_per_um3": {"400 to 700 nm": 13, "700 to 1350 nm": 6.6}, "mean_interband_ε2_from_800_to_2500_nm": 27}, "structure": {"cell": {"a": 3.058, "c": 19.865}, "sites": [["Sc", "2g", 0, 0, 0.2007], ["Sc", "2g", 0, 0, 0.4001], ["Zr", "1a", 0, 0, 0], ["Ga", "1d", 0.5, 0.5, 0.5], ["Ga", "2h", 0.5, 0.5, 0.101], ["Ga", "2h", 0.5, 0.5, 0.3006]], "relaxed_in": "r²SCAN", "starting_structure": "a calculated one from the Alexandria database"}, "ground_state": {"method": "r²SCAN", "program": "dft", "energy_above_hull_meV_per_atom": 69, "magnetic_order": "antiferromagnetic", "kind_of_order_is_decided_in_this_method": false}, "notes_on_the_results": {"notes": ["The free electrons' plasma energy is 4.17 eV (4.6 across c and 3.2 along c). The plasmon is given for light polarised across c, where the crystal conducts best. That polarisation's ε₁ first rises through zero at 1.56 eV, but with an ε₂ of 17 that is too damped to count as a plasmon. The lowest zero that is sharp, or has little loss, is the plasmon at 14.65 eV.", "For light polarised across c, the ε₂ of the transitions between bands is already over 1 at 0.3 eV, the lowest energy that is looked at, so no onset is given. A clear window, in which it stays under 1 just above the plasmon, is looked for only where the plasmon lies under 5 eV.", "At 633 nm, depending on the polarisation, it reflects 50% across c and 46% along c, a contrast of 4 points.", "The absorption of a small sphere of it in water has no strong, clear peak between 0.5 and 5 eV, but rises to 43 μm² per μm³ by 5 eV. The sphere's plasmon needs ε₁ near −3.5 and a small ε₂.", "From 4.03 eV to 5.77 eV, ε₁ is negative for one polarisation and positive for another, and that is the widest of several such stretches. But to count as hyperbolic it has to be larger in size than ε₂ in both, and no such range is 0.05 eV wide. Within that stretch it comes nearest at 5.04 eV, where ε is −2.9 + 14i across c and 0.93 + 8.3i along c.", "The remaining notes are on the crystal's structure and ground state.", "The magnetic order is undecided, since the lowest states are too close to rank with confidence. DFT often gives a metal weak moments that the real one lacks, so this one's may not be real."]}, "run_times": {"this_property": ["r²SCAN single point with independent-particle optics (10 atoms, 512 k-points, 128-point k-mesh for the optics, 143 bands, k·p interpolation between the k-points, spin-polarised): 73 s on 16 vCPUs (AMD EPYC)."]}}